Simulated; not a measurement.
{"formula": "ScTi3Sn2N2", "space_group": "P3m1", "property": "Mössbauer parameters", "of": {"nucleus": "119Sn"}, "method": {"name": "r²SCAN", "program": "dft", "known_error": "In our tests its isomer shifts missed 27 measured ones by 0.12 mm/s on average, and its splittings were typically a quarter off, and too large for tin(II)."}, "notes": ["The parameters are for atoms at rest. Velocities are for the γ ray of 23.87 keV. The splitting has the sign of eQVzz, for the excited level's tabulated quadrupole moment Q of −132 mb (Stone, IAEA, INDC(NDS)-0833, 2021). A site's number counts its element's sites in the structure's order.", "The isomer shift is against CaSnO₃ or SnO₂, from the density at the nucleus by a straight line that is fitted to the measured shifts of 27 sites. How well it ranks similar crystals hasn't been tested.", "Spin–orbit coupling is left out, which can move the gradients at and beside Sn. In our tests it moved some heavy elements' by next to nothing, and Bi's in Bi₂Se₃ by over half."], "values": {"sites": {"Sn1": {"isomer_shift_mm_per_s": 2.01, "quadrupole_splitting_mm_per_s": 2.37, "Vzz_1e21_V_per_m2": -28.6, "asymmetry": 0, "Vzz_axis": "along c"}, "Sn2": {"isomer_shift_mm_per_s": 2.07, "quadrupole_splitting_mm_per_s": 2.42, "Vzz_1e21_V_per_m2": -29.2, "asymmetry": 0, "Vzz_axis": "along c"}}, "mean_isomer_shift_mm_per_s": 2.04}, "structure": {"cell": {"a": 3.182, "c": 13.685}, "sites": [["Sc", "1a", 0, 0, 0], ["Ti", "1a", 0, 0, 0.3475], ["Ti", "1b", "1/3", "2/3", 0.4988], ["Ti", "1b", "1/3", "2/3", 0.8329], ["Sn", "1a", 0, 0, 0.6669], ["Sn", "1b", "1/3", "2/3", 0.1792], ["N", "1c", "2/3", "1/3", 0.4228], ["N", "1c", "2/3", "1/3", 0.9123]], "relaxed_in": "r²SCAN", "starting_structure": "a calculated one from the Open Quantum Materials Database"}, "ground_state": {"method": "r²SCAN", "program": "dft", "energy_above_hull_meV_per_atom": 36, "magnetic_order": "none"}, "notes_on_the_results": {"notes": ["By Löwdin's projections, Sn1's valence shell holds 1.45 s and 2.96 p electrons, of which the p orbital along the axis of Vzz holds 1.26 electrons, and the two across it 0.85 each on average; Sn2's valence shell holds 1.46 s and 2.96 p electrons, of which the p orbital along the axis of Vzz holds 1.28 electrons, and the two across it 0.84 each on average. These counts move charge from anions to cations, so they compare only between sites with like neighbours, and to about 0.03 electron. In our tests such counts followed large changes of a gradient, but not always those of about 10%. In a few test crystals an s electron was worth about +3.6 mm/s of shift, and a p electron −0.4."]}, "run_times": {"this_property": ["r²SCAN single point with electric field gradients, 2 runs (8 atoms): 16 s (2,000 k-points) and 25 s (3,528 k-points) on 16 vCPUs (AMD EPYC).", "r²SCAN single point (8 atoms, 972 k-points): 33 s on 4 vCPUs (AMD EPYC).", "Together these used 13 vCPU-minutes."]}}